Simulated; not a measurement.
{"formula": "C7H5Cl2N3", "space_group": "P-1", "property": "orbital make-up of the electronic states", "method": {"name": "r²SCAN+rVV10, with Löwdin's projections of the states", "program": "our DFT code", "known_error": "In our tests on 61 crystals, our DFT code and VASP agreed within 0.05 eV on a centre and 1 point on a share nine times in ten, but another choice of orbitals often changes a share by 10 to 60% of itself, and typically moves a centre by 0.1 eV, or by 0.3 for an early metal's d and 0.7 for a metal's p."}, "notes": ["Our DFT code projects the states on free atoms' orbitals, made orthogonal by Löwdin's method, and our own script averages over energy, so counts and shares are approximate.", "A shell's centre is the mean energy of the middle 80% of its filled states, over all its element's atoms, and its marks are the means around their 10% and 90% points. Its count includes its share of the bonds, so a formally empty shell has one too.", "What a shell has below the lowest energy that is counted, as in the 2s bands of N, O and F, is left out, so its count can be short.", "Energies are from the valence-band top, and states are counted down to −12 eV. A shell may have gaps between its marks, so its centre is a mean and needn't be a level. Weight in a distant band can pull a mark far out, and the centre too.", "The shares of the highest filled and the lowest empty state are means over any states that are degenerate with them. Those within 0.3 eV can differ, since a flatter band nearby can outweigh that state.", "The rest of the states lies in shells that aren't named, such as most elements' outer s, or in no orbital, as between the atoms.", "The remaining notes are on the crystal's structure and ground state.", "In a crystal of molecules, the gap in r²SCAN+rVV10 was typically 35 to 45% narrower than by G₀W₀ in our tests."], "structure": {"cell": {"a": 3.969, "b": 9.355, "c": 10.831, "alpha": 92.48, "beta": 99.25, "gamma": 96.6}, "sites": [["C", "2i", 0.0186, 0.2692, 0.0183], ["C", "2i", 0.1169, 0.3539, 0.2273], ["C", "2i", 0.1865, 0.3759, 0.1073], ["C", "2i", 0.2164, 0.1878, 0.5701], ["C", "2i", 0.2398, 0.8502, 0.8379], ["C", "2i", 0.3604, 0.0973, 0.6256], ["C", "2i", 0.4609, 0.0131, 0.3101], ["H", "2i", 0.082, 0.2644, 0.5185], ["H", "2i", 0.1845, 0.9809, 0.3014], ["H", "2i", 0.3586, 0.4663, 0.0868], ["H", "2i", 0.4316, 0.968, 0.112], ["H", "2i", 0.5205, 0.1145, 0.3673], ["N", "2i", 0.0871, 0.7549, 0.7427], ["N", "2i", 0.1919, 0.8419, 0.9588], ["N", "2i", 0.4567, 0.9619, 0.8137], ["Cl", "2i", 0.0894, 0.2789, 0.8652], ["Cl", "2i", 0.3145, 0.4781, 0.3475]], "relaxed_in": "r²SCAN+rVV10", "starting_structure": "a measured one from the Crystallography Open Database"}, "values": {"filled_shells": {"C 2p": {"electrons_per_atom": 2.5, "centre_eV": -4.98, "lower_mark_eV": -9.1, "upper_mark_eV": -0.9}, "H 1s": {"electrons_per_atom": 0.6, "centre_eV": -6.45, "lower_mark_eV": -9.3, "upper_mark_eV": -3.2}, "N 2p": {"electrons_per_atom": 3.7, "centre_eV": -4.43, "lower_mark_eV": -10.0, "upper_mark_eV": -0.7}, "Cl 3p": {"electrons_per_atom": 5.0, "centre_eV": -3.34, "lower_mark_eV": -6.7, "upper_mark_eV": -1.8}}, "shares_within_0.3_eV_of_the_valence_band_top_percent": {"N 2p": 61, "C 2p": 34, "Cl 3p": 2, "H 1s": 2, "the rest": 2}, "shares_within_0.3_eV_of_the_conduction_band_bottom_percent": {"C 2p": 54, "N 2p": 32, "Cl 3p": 7, "the rest": 7}, "shares_of_the_highest_filled_state_percent": {"N 2p": 64, "C 2p": 32, "H 1s": 1, "Cl 3p": 1, "the rest": 2}, "shares_of_the_lowest_empty_state_percent": {"C 2p": 54, "N 2p": 31, "Cl 3p": 9, "the rest": 6}}, "ground_state": {"method": "r²SCAN+rVV10", "program": "our DFT code", "energy_above_hull_meV_per_atom": 388, "magnetic_order": "none"}, "run_times": {"this_property": ["Our DFT code, r²SCAN+rVV10 single point with density of states (34 atoms, 63 k-points, 504-point k-mesh for the density of states): 65 s on 16 vCPUs (AMD EPYC)."]}}